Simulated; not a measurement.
{"series": "one dangling bond's passivants (at H147, a dangling bond on Si, backed by two O and one Si) in a stack of SiO₂ on Si(111), by the passivant", "what_changes": "the passivant", "about": "These values are gathered from the members' own records, and the series may have further members that aren't given here. A pair of members is compared in the methods that have both. The methods disagree on it if two put it in opposite orders, each by more than any stated margin, and it's otherwise too close to tell if one is within that margin. Signs are counted likewise. A percentage is null where the mean size is within the margin. Agreement between methods doesn't show that they're right.", "quantities": [{"quantity": "the energy that passivation takes up, in eV, with atoms exchanged with their elements and the Fermi level at mid-gap in Si", "methods_and_checks": ["Plane-wave PAW DFT, with waves that fade out about a cutoff of 510 eV and end at 561, the one k-point (¼, ¼, ¼) and 0.01 eV of Gaussian smearing. The meta-GGA r²SCAN and the screened hybrid HSE06 each relaxed all the atoms, at a fixed lattice. The learned potential PET-MAD proposed the forms. Each defect is in its lowest held charge, and a group such as OH is whole unless a note says otherwise. A layer's band edges are calculated apart, in the same functional on a k-mesh, and lined up by the potential at its inner atoms. They are the bulk material's, and lack a thin layer's confinement, though a monolayer's are those of the lone sheet. A crystal's have r²SCAN's shift from spin–orbit coupling, which nothing else has, and a glass's lie in the tails of its bands. Against 10 measured activation energies of H₂'s reaction with dangling bonds and of the H's loss, with zero-point terms, HSE06 was 0.35 eV off on average (16% of their size). That missed our marks, but beat predicting no change between like cases. The others' mean misses were: HISS 0.36 eV (17%), r²SCAN 0.39 eV (18%). At the Si and Ge of a channel, its barriers counted from H₂ in the gas were on average 0.33 eV too low (21%), and its energies to free an H atom 0.48 eV too high (18%). Some of the measured barriers count from H₂ dissolved in the oxide, which could move that first error by 0.1 eV (6%) either way. Those are all in Si, SiGe, SiC or SiO₂, and no other material's, passivant's or step's energy was checked. r²SCAN's anharmonic X–H stretches were on average 2.6% from 12 measured ones, some of them on free surfaces. That failed our check, as it did no better between like cases than predicting no change. Against 10 measured levels of dangling bonds at Si and SiC under SiO₂, HSE06 was 0.58 eV off on average (28% of the gap). That failed our check, as it did no better between like cases than predicting no change. On Si its +1/0 levels were on average 0.31 eV too low (28%), and its 0/−1 levels 0.13 eV too high (12%). On SiC those of a C adatom over a second-layer C, which may not be the measured centre, were 2.01 eV too high (62%). Against 46 measured levels of main-group defects in bulk crystals, placed in the middle of such stacks' channels, HSE06 gave a value for 43, and was 0.13 eV off on average (7% of the gap). That missed our marks, but beat predicting no change between like cases. Against 24 measured levels of transition metals placed likewise, HSE06 was 0.18 eV off on average (13% of the gap). That passed our check. Against 9 measured levels in insulators, which are less surely assigned, HSE06 gave a value for 7, and was 0.54 eV off on average (8% of the insulator's calculated gap), mostly too low. That missed our marks, but beat predicting no change between like cases. Against 36 measured valence offsets at insulators, HSE06 was 0.73 eV off on average (36% of their size), mostly too low. That missed our marks, but beat predicting no change between like cases. HSE06's isotropic hyperfine couplings were a median of 22% from 9 measured ones. That missed our marks, but beat predicting no change between like cases. For SiO₂ on Si(111), the HSE06 barrier for holes from Si into amorphous SiO₂, as a mean over its interfaces, is 0.90 eV (20%) under the median of 4 laboratories' measurements. For SiO₂ on Si(111), the HSE06 barrier for electrons from the valence edge of Si into amorphous SiO₂, as a mean over its interfaces, is 0.34 eV (8%) under the median of 2 laboratories' measurements."], "members": [{"member": "B in place of the Si", "note": "At mid-gap HSE06 has the charge +1 when bare, and 0 with the passivant. With the passivant: In HSE06's charge +2 every held start rebonded, so that the defect left the site at which it was made, or spread into the glass. A level to a charge that stayed includes that rearrangement, which needn't be undone when the carrier returns.", "HSE06": -0.63, "HISS": -0.55, "r²SCAN": -0.6}, {"member": "Cl", "note": "At mid-gap HSE06 has the charge +1 when bare, and 0 with the passivant. The stack was built round an H atom at this site, so a larger passivant may have less room than one that was there as the insulator grew.", "HSE06": -3.16, "HISS": -3.31, "r²SCAN": -3.42}, {"member": "F", "note": "At mid-gap HSE06 has the charge +1 when bare, and 0 with the passivant. The stack was built round an H atom at this site, so a larger passivant may have less room than one that was there as the insulator grew.", "HSE06": -5.75, "HISS": -6.0, "r²SCAN": -5.9}, {"member": "H", "note": "At mid-gap HSE06 has the charge +1 when bare, and 0 with the passivant.", "HSE06": -1.47, "HISS": -1.53, "r²SCAN": -1.5}, {"member": "OH", "note": "At mid-gap HSE06 has the charge +1 when bare, and 0 with the passivant. The stack was built round an H atom at this site, so a larger passivant may have less room than one that was there as the insulator grew.", "HSE06": -5.21, "HISS": -5.47, "r²SCAN": -5.34}, {"member": "P in place of the Si", "note": "At mid-gap HSE06 has the charge +1 when bare, and 0 with the passivant.", "HSE06": 0.6, "HISS": 0.72, "r²SCAN": 0.64}], "agreement": {"margin": 0.05, "all methods": {"on_each_member's_sign": {"agree": 6, "disagree": 0}, "on_each_pair's_order": {"agree": 15, "disagree": 0}}, "HISS against HSE06": {"on_each_member's_sign": {"agree": 6, "disagree": 0}, "on_each_pair's_order": {"agree": 15, "disagree": 0}, "mean_difference": -0.0867, "mean_absolute_difference_as_percent_of_the_mean_size": 5.5, "mean_absolute_difference_in_changes_between_members_as_percent_of_their_mean_size": 6.3}, "r²SCAN against HSE06": {"on_each_member's_sign": {"agree": 6, "disagree": 0}, "on_each_pair's_order": {"agree": 15, "disagree": 0}, "mean_difference": -0.0833, "mean_absolute_difference_as_percent_of_the_mean_size": 3.8, "mean_absolute_difference_in_changes_between_members_as_percent_of_their_mean_size": 4.5}}}, {"quantity": "the binding energy against the free atoms or radicals, in eV, with the Fermi level at mid-gap in Si", "methods_and_checks": ["Plane-wave PAW DFT, with waves that fade out about a cutoff of 510 eV and end at 561, the one k-point (¼, ¼, ¼) and 0.01 eV of Gaussian smearing. The meta-GGA r²SCAN and the screened hybrid HSE06 each relaxed all the atoms, at a fixed lattice. The learned potential PET-MAD proposed the forms. Each defect is in its lowest held charge, and a group such as OH is whole unless a note says otherwise. A layer's band edges are calculated apart, in the same functional on a k-mesh, and lined up by the potential at its inner atoms. They are the bulk material's, and lack a thin layer's confinement, though a monolayer's are those of the lone sheet. A crystal's have r²SCAN's shift from spin–orbit coupling, which nothing else has, and a glass's lie in the tails of its bands. Against 10 measured activation energies of H₂'s reaction with dangling bonds and of the H's loss, with zero-point terms, HSE06 was 0.35 eV off on average (16% of their size). That missed our marks, but beat predicting no change between like cases. The others' mean misses were: HISS 0.36 eV (17%), r²SCAN 0.39 eV (18%). At the Si and Ge of a channel, its barriers counted from H₂ in the gas were on average 0.33 eV too low (21%), and its energies to free an H atom 0.48 eV too high (18%). Some of the measured barriers count from H₂ dissolved in the oxide, which could move that first error by 0.1 eV (6%) either way. Those are all in Si, SiGe, SiC or SiO₂, and no other material's, passivant's or step's energy was checked. r²SCAN's anharmonic X–H stretches were on average 2.6% from 12 measured ones, some of them on free surfaces. That failed our check, as it did no better between like cases than predicting no change. Against 10 measured levels of dangling bonds at Si and SiC under SiO₂, HSE06 was 0.58 eV off on average (28% of the gap). That failed our check, as it did no better between like cases than predicting no change. On Si its +1/0 levels were on average 0.31 eV too low (28%), and its 0/−1 levels 0.13 eV too high (12%). On SiC those of a C adatom over a second-layer C, which may not be the measured centre, were 2.01 eV too high (62%). Against 46 measured levels of main-group defects in bulk crystals, placed in the middle of such stacks' channels, HSE06 gave a value for 43, and was 0.13 eV off on average (7% of the gap). That missed our marks, but beat predicting no change between like cases. Against 24 measured levels of transition metals placed likewise, HSE06 was 0.18 eV off on average (13% of the gap). That passed our check. Against 9 measured levels in insulators, which are less surely assigned, HSE06 gave a value for 7, and was 0.54 eV off on average (8% of the insulator's calculated gap), mostly too low. That missed our marks, but beat predicting no change between like cases. Against 36 measured valence offsets at insulators, HSE06 was 0.73 eV off on average (36% of their size), mostly too low. That missed our marks, but beat predicting no change between like cases. HSE06's isotropic hyperfine couplings were a median of 22% from 9 measured ones. That missed our marks, but beat predicting no change between like cases. For SiO₂ on Si(111), the HSE06 barrier for holes from Si into amorphous SiO₂, as a mean over its interfaces, is 0.90 eV (20%) under the median of 4 laboratories' measurements. For SiO₂ on Si(111), the HSE06 barrier for electrons from the valence edge of Si into amorphous SiO₂, as a mean over its interfaces, is 0.34 eV (8%) under the median of 2 laboratories' measurements."], "members": [{"member": "Cl", "note": "At mid-gap HSE06 has the charge +1 when bare, and 0 with the passivant. The stack was built round an H atom at this site, so a larger passivant may have less room than one that was there as the insulator grew.", "HSE06": 4.47, "HISS": 4.51, "r²SCAN": 4.72}, {"member": "F", "note": "At mid-gap HSE06 has the charge +1 when bare, and 0 with the passivant. The stack was built round an H atom at this site, so a larger passivant may have less room than one that was there as the insulator grew.", "HSE06": 6.52, "HISS": 6.65, "r²SCAN": 6.76}, {"member": "H", "note": "At mid-gap HSE06 has the charge +1 when bare, and 0 with the passivant.", "HSE06": 3.74, "HISS": 3.8, "r²SCAN": 3.84}, {"member": "OH", "note": "At mid-gap HSE06 has the charge +1 when bare, and 0 with the passivant. The stack was built round an H atom at this site, so a larger passivant may have less room than one that was there as the insulator grew.", "HSE06": 5.6, "HISS": 5.7, "r²SCAN": 5.79}], "agreement": {"margin": 0.05, "all methods": {"on_each_member's_sign": {"agree": 4, "disagree": 0}, "on_each_pair's_order": {"agree": 6, "disagree": 0}}, "HISS against HSE06": {"on_each_member's_sign": {"agree": 4, "disagree": 0}, "on_each_pair's_order": {"agree": 6, "disagree": 0}, "mean_difference": 0.0825, "mean_absolute_difference_as_percent_of_the_mean_size": 1.6, "mean_absolute_difference_in_changes_between_members_as_percent_of_their_mean_size": 3.3}, "r²SCAN against HSE06": {"on_each_member's_sign": {"agree": 4, "disagree": 0}, "on_each_pair's_order": {"agree": 6, "disagree": 0}, "mean_difference": 0.195, "mean_absolute_difference_as_percent_of_the_mean_size": 3.8, "mean_absolute_difference_in_changes_between_members_as_percent_of_their_mean_size": 5.3}}}]}